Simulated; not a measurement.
{"formula": "Pt8Cu2Sn", "space_group": "C2/m", "property": "Mössbauer parameters", "of": {"nucleus": "119Sn"}, "method": {"name": "r²SCAN", "program": "dft", "known_error": "In our tests its isomer shifts missed 27 measured ones by 0.12 mm/s on average, and its splittings were typically a quarter off, and too large for tin(II)."}, "notes": ["The parameters are for atoms at rest. Velocities are for the γ ray of 23.87 keV. The splitting has the sign of eQVzz, for the excited level's tabulated quadrupole moment Q of −132 mb (Stone, IAEA, INDC(NDS)-0833, 2021).", "The isomer shift is against CaSnO₃ or SnO₂, from the density at the nucleus by a straight line that is fitted to the measured shifts of 27 sites. How well it ranks similar crystals hasn't been tested.", "Spin–orbit coupling is left out, which can move the gradients at and beside Pt and Sn. In our tests it moved some heavy elements' by next to nothing, and Bi's in Bi₂Se₃ by over half."], "structure": {"cell": {"a": 14.046, "b": 3.962, "c": 6.183, "beta": 105.55}, "sites": [["Pt", "4i", 0.0966, 0, 0.4557], ["Pt", "4i", 0.183, 0, 0.917], ["Pt", "4i", 0.357, 0, 0.8014], ["Pt", "4i", 0.4503, 0, 0.2769], ["Cu", "4i", 0.2729, 0, 0.3637], ["Sn", "2a", 0, 0, 0]], "relaxed_in": "r²SCAN", "starting_structure": "a calculated one from the Alexandria database"}, "values": {"sites": {"Sn": {"isomer_shift_mm_per_s": 1.11, "quadrupole_splitting_mm_per_s": -0.4, "Vzz_1e21_V_per_m2": 4.44, "asymmetry": 0.74, "Vzz_axis": "along b"}}}, "ground_state": {"method": "r²SCAN", "program": "dft", "energy_above_hull_meV_per_atom": 56, "magnetic_order": "none"}, "notes_on_the_results": {"notes": ["By Löwdin's projections, Sn's valence shell holds 1.34 s and 2.74 p electrons, of which the p orbital along the axis of Vzz holds 0.88 electrons, and the two across it 0.93 each on average. These counts move charge from anions to cations, so they compare only between sites with like neighbours, and to about 0.03 electron. In our tests an imbalance of under 0.2 electron followed the gradient poorly. In a few test crystals an s electron was worth about +3.6 mm/s of shift, and a p electron −0.4."]}, "run_times": {"this_property": ["r²SCAN single point with electric field gradients, 2 runs (11 atoms): 23 s (600 k-points) and 76 s (1,280 k-points) on 16 vCPUs (Intel Xeon).", "r²SCAN single point (11 atoms, 600 k-points): 40 s on 16 vCPUs (Intel Xeon).", "Together these used 37 vCPU-minutes."]}}